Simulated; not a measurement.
{"material": "amorphous Ge₃₈Sb₂₆Se₃₆", "nominal_atomic_percent": {"Ge": 38.0, "Sb": 26.0, "Se": 36.0}, "how_its_cells_were_made": "A learned potential (a NEP) cooled 6 melts of about 100 atoms (starting temperature 1200 K) at 0.7 K/ps, under 0.3 GPa, and another, PET-MAD, annealed them. VASP, in r²SCAN+rVV10 without spin, then relaxed each glass's atoms and volume at 0 K. The melts were cooled under a load, which was chosen to bring six trial glasses near their measured densities. So fast a quench leaves more disorder than a real glass has, and the composition may really crystallise or unmix.", "cell": "Number 3 of 6. One cell's values scatter about the glass's.", "atoms_in_the_cell": {"Ge": 38, "Sb": 26, "Se": 36}, "structure": {"method": "A learned potential's quench, last relaxed in r²SCAN+rVV10 by our DFT code.", "cubic_cell_side_angstrom": 14.232, "positions_angstrom": {"Ge": [[6.81, 12.08, 0.67], [13.44, 0.87, 1.54], [7.71, 4.01, 11.52], [7.44, 5.42, 0.19], [11.17, 4.48, 3.87], [10.04, 14.08, 0.17], [7.21, 12.77, 7.1], [0.5, 10.28, 12.61], [13.1, 2.4, 13.86], [13.23, 13.49, 11.71], [7.49, 5.14, 3.5], [7.19, 9.42, 12.26], [3.22, 5.35, 4.02], [13.93, 12.6, 1.81], [3.85, 9.8, 10.58], [3.19, 7.34, 7.6], [11.68, 5.3, 11.88], [10.37, 6.24, 5.45], [1.5, 9.25, 10.53], [12.97, 3.01, 4.78], [1.52, 1.71, 11.35], [8.46, 12.7, 12.16], [11.65, 4.41, 14.18], [1.47, 11.28, 0.61], [6.8, 1.67, 4.66], [13.75, 5.04, 10.39], [0.09, 4.56, 6.26], [4.38, 4.11, 9.81], [9.31, 3.77, 0.53], [0.2, 1.45, 9.22], [12.44, 5.53, 2.02], [3.93, 11.8, 9.11], [6.54, 1.26, 0.28], [10.54, 5.55, 8.0], [7.26, 2.44, 7.99], [11.15, 8.13, 9.83], [10.92, 8.3, 4.13], [5.19, 4.26, 2.91]], "Sb": [[1.69, 11.83, 7.58], [1.99, 9.39, 4.75], [0.94, 5.93, 2.58], [3.55, 11.79, 5.37], [10.38, 12.17, 3.6], [12.26, 10.5, 9.51], [7.24, 0.13, 9.34], [4.19, 1.73, 11.11], [0.01, 7.93, 13.77], [1.41, 6.8, 11.53], [4.63, 10.45, 12.98], [12.19, 11.12, 12.33], [4.23, 7.59, 5.12], [5.17, 7.84, 9.4], [4.29, 6.18, 11.6], [10.9, 1.25, 7.82], [9.09, 3.04, 3.08], [2.34, 4.8, 8.15], [5.51, 10.71, 7.21], [4.99, 10.98, 2.41], [9.95, 12.18, 9.38], [4.52, 8.5, 0.89], [12.48, 11.85, 5.6], [4.35, 0.25, 8.67], [1.77, 8.79, 1.71], [1.03, 8.99, 7.83]], "Se": [[8.61, 10.78, 13.92], [9.21, 7.59, 8.66], [12.15, 0.89, 5.61], [0.05, 6.6, 4.88], [2.48, 3.75, 5.68], [5.18, 4.63, 0.53], [7.6, 11.13, 10.32], [12.0, 7.89, 1.97], [12.39, 9.3, 5.74], [11.87, 11.46, 1.53], [9.17, 9.89, 3.75], [7.87, 6.95, 1.93], [7.92, 6.19, 5.56], [8.81, 1.85, 13.38], [12.8, 6.69, 8.73], [0.87, 3.39, 12.94], [6.75, 4.51, 9.2], [5.46, 2.67, 6.51], [11.89, 1.17, 12.19], [7.45, 6.42, 12.28], [12.67, 3.02, 8.7], [0.32, 12.47, 4.11], [1.26, 13.8, 12.44], [4.93, 1.9, 3.05], [7.91, 13.93, 1.79], [11.14, 0.89, 2.15], [6.12, 13.41, 12.96], [11.05, 7.61, 12.15], [0.35, 2.22, 3.16], [1.75, 1.16, 7.56], [3.28, 12.68, 1.43], [10.0, 4.06, 10.62], [9.26, 2.99, 6.8], [13.36, 13.53, 9.33], [9.36, 11.63, 6.97], [6.74, 13.42, 4.9]]}}, "density": {"method": "The volume that VASP's r²SCAN+rVV10 gave after the learned potential's quench.", "known_error": "It was about 4% under the measured density in 32 chalcogenide glasses and films.", "g_per_cm3": 5.05}, "thermal_conductivity": {"method": "Calculated by the harmonic theory of Allen and Feldman, in r²SCAN+rVV10 without spin, by our plane-wave PAW DFT code. That relaxed the cell's atoms again at its volume, to 0.003 eV/Å, and found its force constants by perturbation theory, at 300 eV and Γ. They were interpolated to 4×4×4 wavevectors. The long-ranged forces of the Born charges are left out in this cell, where the filled and empty levels at that k-point, which may be a defect's, lie within 0.5 eV, and the levels there are smeared by 0.05 eV. A mode's diffusivity sums its couplings to the others by the heat flux, and we gave that sum's delta function a Gaussian's standard deviation of 0.39 meV, which is four spacings of the lower half of the modes. The modes have Bose–Einstein statistics, and the structure is frozen at every temperature. Anharmonicity, the long free paths of sound waves, any electrons' heat and a film's interfaces are left out.", "known_error": "It usually reads low, and it failed its check on changes. For about 35 chalcogenide glasses and films at room temperature, it gave a median of about 0.75 of the measured value, and 0.6 to 1.15 for eight in ten. Most bulk selenides read about 0.7, as did Ge₂Sb₂Te₅, the best-measured film, while one laboratory's films and two Te-rich glasses mostly read high. It followed the changes among bulk Ge–Ga–Se glasses, but among like tellurides it did worse than assuming none. Other temperatures are unchecked, and many such glasses soften or crystallise below 600 K.", "at_300_k_w_per_m_k": 0.163, "along_x_y_and_z_at_300_k_w_per_m_k": [0.152, 0.162, 0.174], "by_temperature_w_per_m_k": {"100 K": 0.148, "150 K": 0.157, "200 K": 0.16, "250 K": 0.162, "300 K": 0.163, "400 K": 0.164, "500 K": 0.164, "600 K": 0.164}}, "run_times": ["r²SCAN+rVV10 relaxation, perturbation theory and Allen–Feldman sums in our DFT code (100 atoms): 1,059 s on 16 vCPUs (AMD EPYC)."]}